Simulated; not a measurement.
{"formula": "CaAl2Si2O7(OH)2·H2O", "space_group": "Cmcm", "property": "relaxed structure and ground state", "method": {"name": "BLYP", "program": "dft", "in_general": "The crystal is relaxed with density functional theory in a plane-wave PAW code, using BLYP, a GGA functional, with spin. DFT starts from a learned potential's guess (PET-MAD or PET-OMat) where that lies near the starting structure, and from the starting structure too where the guess goes far. A few collinear magnetic orders are tried wherever a moment survives, and the relaxation keeps the starting symmetry unless such an order lowers it. All this is at 0 K, for perfectly ordered crystals, without zero-point energy, spin–orbit coupling, a Hubbard U or long-range dispersion forces."}, "structure": {"cell": {"a": 5.945, "b": 9, "c": 13.334}, "sites": [["Ca", "4c", 0, 0.1628, 0.25], ["Al", "8d", 0.25, 0.25, 0], ["H", "8f", 0, 0.0384, 0.5628], ["H", "8f", 0, 0.1617, 0.6887], ["Si", "8f", 0, 0.4828, 0.6327], ["O", "4c", 0, 0.4515, 0.25], ["O", "4c", 0, 0.8984, 0.25], ["O", "8f", 0, 0.1451, 0.5518], ["O", "8f", 0, 0.3599, 0.0664], ["O", "16h", 0.2272, 0.3829, 0.6148]], "relaxed_in": "BLYP", "starting_structure": "a measured one from the Crystallography Open Database", "before_relaxation": {"space_group": "Cmcm", "cell": {"a": 5.85, "b": 8.79, "c": 13.122}, "sites": [["Ca", "4c", 0, 0.1667, 0.25], ["Al", "8d", 0.25, 0.25, 0], ["H", "8f", 0, 0.0383, 0.561], ["H", "8f", 0, 0.1623, 0.6886], ["Si", "8f", 0, 0.4807, 0.6328], ["O", "4c", 0, 0.4504, 0.25], ["O", "4c", 0, 0.8899, 0.25], ["O", "8f", 0, 0.1382, 0.5477], ["O", "8f", 0, 0.3629, 0.0648], ["O", "16h", 0.2273, 0.3785, 0.617]]}}, "values": {"volume_Å3_per_atom": 9.39, "density_g_per_cm3": 2.93, "formation_energy_eV_per_atom": -2.41, "band_gap_eV": 5.13, "least_direct_gap_eV": 5.13, "magnetic_order": "none"}, "measured": ["Measured at 295 K: a = 5.850 Å, b = 8.790 Å and c = 13.122 Å (Kolesov et al., European Journal of Mineralogy, 2007; COD 9010839). The relaxed volume is 5.7% larger. In the measured cell, the relaxed fractional coordinates put every atom within 0.09 Å of its measured place."], "notes_on_the_results": {"notes": ["Relaxed CaAl₂Si₂O₇(OH)₂·H₂O: space group Cmcm, 38 atoms in the primitive cell, 9.39 Å³ per atom, 2.93 g/cm³", "Neighbours: Ca has 8 O (6 at 2.38 to 2.60 and 2 at 3.02 Å) [2 more O at 3.53 Å]. Al has 6 O (2 at 1.89, 2 at 1.95 and 2 at 1.99 Å) [AlO₆ octahedron, angles 80 to 100°]. H1 has 1 O at 0.97 Å, and faces 1 O at 2.25 Å (O–H···O 129°). H2 has 1 O at 0.98 Å, and faces 1 O at 1.83 Å (O–H···O 142°). Si has 4 O (2 at 1.64 and 2 at 1.67 Å) [SiO₄ tetrahedron, angles 101 to 113°]. O1 has 2 Si at 1.67 Å (139° apart) and 1 Ca at 2.60 Å. O2 has 2 H at 0.98 Å (113° apart) and 1 Ca at 2.38 Å. O3 has 1 H at 0.97 Å and 2 Al at 1.89 Å (Al–O–Al 104°). O4 has 1 Si at 1.67 Å, 2 Al at 1.99 Å and 1 Ca at 3.02 Å. O5 has 1 Si at 1.64 Å, 1 Al at 1.95 Å (Si–O–Al 121°) and 1 Ca at 2.46 Å. The shortest Al–Al distance is 2.97 Å, Al–Si 3.12 Å, Si–Si 3.13 Å, Ca–Si 3.55 Å and Ca–Al 3.73 Å.", "Formation energy: −2.410 eV per atom, from fcc Ca (space group Fm-3m), fcc Al (space group Fm-3m), H₂ molecules, Si (space group Fd-3m) and O₂ molecules.", "Magnetism: no moments survive from a start with parallel spins.", "Band gap (BLYP): 5.13 eV, direct, at Γ."]}, "run_times": {"this_calculation": ["The learned potential PET-MAD, first guess at the structure, which DFT may not use (38 atoms): 12 s on 4 vCPUs (Intel Xeon).", "BLYP single point (38 atoms, 30 k-points, spin-polarised): 13 s on 4 vCPUs (AMD EPYC).", "BLYP single point (38 atoms, 147 k-points): 22 s on 16 vCPUs (AMD EPYC).", "BLYP relaxation (38 atoms, 30 k-points, 8 steps): 8 s on 16 vCPUs (AMD EPYC).", "BLYP single point with band energies (38 atoms, 24 k-points, bands at 60 k-points): 16 s on 16 vCPUs (AMD EPYC).", "BLYP single point with band energies (38 atoms, 24 k-points, bands at 5 k-points): 7 s on 4 vCPUs (AMD EPYC).", "Together these used 14 vCPU-minutes."]}}